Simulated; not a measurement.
{"material": "amorphous Sn₇₉Si₁₃Zn₈ oxide", "nominal_atomic_percent": {"O": 65.75, "Si": 4.45, "Sn": 27.05, "Zn": 2.74}, "how_its_cells_were_made": "The learned potential PET-MAD-S 1.6 cooled 6 melts of about 100 atoms (starting temperature 3200 to 3600 K) at 71 to 80 K/ps, with its pressure corrected to DFT's, to 45% of their starting temperature, and then to 300 K in a few ps. VASP, in r²SCAN+rVV10 without spin, then relaxed each glass's atoms and volume at 0 K. Springs kept the hot anions from pairing. So fast a quench leaves more disorder than a real glass has, and the composition may really crystallise or unmix.", "cells": 6, "density": {"method": "The volume that VASP's r²SCAN+rVV10 gave after the learned potential's quench.", "known_error": "It was 4% from the measured density (root mean square) in 45 oxide glasses and dense films.", "g_per_cm3": 5.91}, "thermal_conductivity": {"method": "Calculated by the harmonic theory of Allen and Feldman, in r²SCAN+rVV10 without spin, by our plane-wave PAW DFT code. That relaxed each cell's atoms again at its volume, to 0.003 eV/Å, and found its force constants by perturbation theory, at 500 eV and Γ. They were interpolated to 4×4×4 wavevectors, with the long-ranged forces of the Born charges. A mode's diffusivity sums its couplings to the others by the heat flux, and we gave that sum's delta function a Gaussian's standard deviation of 1.1 to 1.2 meV, which is four spacings of the lower half of the modes. The modes have Bose–Einstein statistics, and the structure is frozen at every temperature. Anharmonicity, the long free paths of sound waves, any electrons' heat and a film's interfaces are left out.", "known_error": "It usually reads low, and it failed its check on films. For about 55 bulk oxide glasses at room temperature, it gave a median 0.8 of the measured value, and 0.65 to 1.1 for eight in ten. About a quarter of those were measured as diffusivities, which we multiplied by our own heat capacities. For 19 oxide and nitride films the median was 0.8 too, but that range was 0.5 to 1.6, and it predicted the changes between one laboratory's films no better than assuming none. In–Zn and In–Ga–Zn oxides read 0.45 to 0.75, and no oxide of Hf or Zr could be checked. Other temperatures are nearly unchecked, and the cold values can be much lower still, as Si₃N₄'s was at 100 K.", "numerical_tests": "In tests on three to fourteen oxide cells each, other k-points, a higher cutoff or HSE06 moved the value at 300 K by under 2%. Twice the atoms moved Al₂O₃'s by 2%, and SiO₂'s by −1 ± 8%. VASP's force constants, with our own sum, agreed within 3% in two cells.", "cautions": ["Some of these results are doubtful; see the notes after them."], "at_300_k_w_per_m_k": 0.708, "its_standard_error_over_the_cells": 0.02, "by_cell_at_300_k_w_per_m_k": {"1": 0.772, "2": 0.672, "3": 0.739, "4": 0.68, "5": 0.735, "6": 0.649}, "thermal_diffusivity_at_300_k_mm2_per_s": 0.299, "by_temperature_w_per_m_k": {"100 K": 0.39, "150 K": 0.517, "200 K": 0.604, "250 K": 0.665, "300 K": 0.708, "400 K": 0.761, "500 K": 0.79, "600 K": 0.808}, "notes_on_the_results": {"cautions": ["In cell 2, some interpolated modes away from Γ are imaginary, and are left out."]}}, "minimum_thermal_conductivity": {"method": "Cahill and Pohl's formula, for comparison, with the speeds of sound from Voigt's averages of VASP's r²SCAN+rVV10 elastic constants. For those a learned potential proposed how the ions follow a strain.", "known_error": "For about 75 oxides and nitrides, the value at 300 K was a median 1.0 times the measured one, and 0.7 to 1.6 for eight in ten. Such cells' Young's moduli average about a fifth under the measured ones, so the speeds are probably a tenth low.", "longitudinal_and_transverse_speeds_km_per_s": [5.03, 2.61], "at_300_k_w_per_m_k": 0.93, "at_high_temperature_w_per_m_k": 1.0}, "thermodynamics": {"method": "Our harmonic sums over the same r²SCAN+rVV10 modes of our DFT code, at constant volume.", "known_error": "They weren't checked against measurements. They leave out anharmonicity, expansion, the glass transition and the configurational entropy.", "heat_capacity_j_per_g_k": {"100 K": 0.165, "150 K": 0.247, "200 K": 0.312, "250 K": 0.362, "300 K": 0.4, "400 K": 0.45, "500 K": 0.479, "600 K": 0.497}, "vibrational_entropy_at_300_k_j_per_k_and_mole_of_atoms": 19.2, "zero_point_energy_mev_per_atom": 73.0}, "vibrations": {"method": "Our sums over the same harmonic r²SCAN+rVV10 modes and Allen–Feldman diffusivities of our DFT code, with the cells pooled. A participation ratio is 1 where all atoms share a mode's energy equally.", "known_error": "They weren't checked against measurements. In four cells of various glasses, VASP's wavenumbers agreed within about 5 cm⁻¹ (root mean square). So small a cell describes the lowest band poorly, and overstates a localised mode's participation ratio.", "columns": ["per cent of the modes", "their mean diffusivity in mm²/s", "per cent of the conductivity at 300 K", "their mean participation ratio at Γ", "per cent of the infrared intensity at Γ, by the Born charges of every cell"], "by_wavenumber_per_cm": {"0 to 100": [8.6, 0.57, 22.2, 0.25, 1.2], "100 to 200": [18.6, 0.392, 31.9, 0.33, 5.8], "200 to 300": [16.9, 0.281, 19.3, 0.38, 12.2], "300 to 400": [11.2, 0.185, 7.6, 0.29, 13.3], "400 to 500": [11.9, 0.204, 7.6, 0.26, 16.7], "500 to 600": [11.7, 0.217, 6.7, 0.25, 18.1], "600 to 700": [9.0, 0.173, 3.4, 0.17, 10.7], "700 to 800": [5.8, 0.092, 0.9, 0.09, 6.5], "800 to 900": [2.6, 0.042, 0.2, 0.05, 4.2], "900 to 1000": [2.3, 0.057, 0.1, 0.04, 6.4], "1000 to 1100": [1.2, 0.048, 0.0, 0.03, 4.4], "1100 to 1200": [0.1, 0.058, 0.0, 0.02, 0.6]}}, "dielectric_response": {"method": "Perturbation theory in r²SCAN+rVV10 by our DFT code, on a shifted 2×2×2 mesh, with the ions' part from the harmonic modes at Γ. One soft mode can dominate that part in a cell, so these are medians over every cell.", "known_error": "These weren't themselves checked against measurements. In 356 oxide cells both constants were a median 2% above those of a method in VASP, whose static constant erred by about 25% against measured oxides. That one was 1.6 to 1.8 times too high for five of nine films with much La or Zr, and only 0.4 to 0.6 of the four highest measured constants, those of Nb₂O₅, SrTa₂O₆, LaLuO₃ and a bismuth borate.", "electronic_dielectric_constant": 3.96, "static_dielectric_constant": 15.2, "mean_born_charges_e": {"O": -1.99, "Si": 3.4, "Sn": 4.06, "Zn": 2.26}}, "run_times": ["r²SCAN+rVV10 relaxation, perturbation theory with a field and Allen–Feldman sums in our DFT code, 6 runs (99 to 102 atoms): 584 to 825 s each on 16 vCPUs (AMD EPYC)."]}